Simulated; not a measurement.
{"formula": "Cs2YUSe4", "space_group": "P2/m", "property": "band gap", "method": {"name": "HSE06, without phonons or spin–orbit coupling", "program": "dft", "known_error": "We have no test on such magnets, and in our tests on four magnetic dioxides of actinides HSE06 missed the measured gap by 0.3 eV on average."}, "notes": ["HSE06 with spin–orbit coupling isn't set up here for magnets.", "Spin–orbit coupling, which is left out, splits a partly filled f shell, and may change this gap markedly.", "The remaining notes are on the crystal's structure and ground state.", "A partly filled 5f shell has several states in r²SCAN, and a calculation can end in one that is up to 0.1 eV per atom above the lowest, with another gap and another ranking of the magnetic orders.", "The ground state's moments on uranium are the spins alone, without the orbital moments that spin–orbit coupling brings. The real moments on uranium, and their order, may be quite different, or they may vanish.", "r²SCAN puts the filled 5f levels of uranium too high and the empty ones too low, so the real gap may be much wider than r²SCAN's.", "r²SCAN+rVV10 can choose the wrong magnetic order, or give one to a crystal that really has none."], "caution": "The crystal's structure or ground state is in some doubt; see the notes after the results.", "values": {"band_gap_eV": 0.81, "gap_type": "direct", "valence_top_at": "Γ", "conduction_bottom_at": "Γ", "least_direct_gap_eV": 0.81, "band_gap_with_spin_orbit_eV": null}, "structure": {"cell": {"a": 7.419, "b": 4.28, "c": 8.679, "beta": 106.51}, "sites": [["Cs", "1a", 0, 0, 0], ["Cs", "1e", 0.5, 0.5, 0], ["Y", "1f", 0, 0.5, 0.5], ["U", "1g", 0.5, 0, 0.5], ["Se", "2m", 0.2236, 0, 0.6877], ["Se", "2n", 0.2633, 0.5, 0.31]], "relaxed_in": "r²SCAN+rVV10", "starting_structure": "a calculated one from the Alexandria database"}, "ground_state": {"method": "r²SCAN+rVV10", "program": "dft", "energy_above_hull_meV_per_atom": 5, "band_gap_eV": 0.06, "band_gap_with_spin_orbit_eV": 0.0, "magnetic_order": "ferromagnetic", "kind_of_order_is_decided_in_this_method": false}, "notes_on_the_results": {"notes": ["Both edges belong to the majority spin.", "The remaining notes are on the crystal's structure and ground state.", "The magnetic order is undecided, since the lowest states are too close to rank with confidence.", "The gap depends on the order: in r²SCAN+rVV10 and on the same k-points, another state, with opposed spins and no net moment, has a gap of 0.21 eV."]}, "run_times": {"this_property": ["HSE06 single point with band energies, 3 runs (8 atoms, 45 k-points, spin-polarised): from 5.5 min (bands at 8 k-points) to 9.7 min (bands at 7 k-points) on 16 vCPUs, summing to 25 min.", "PBEsol+U single point, 2 runs (8 atoms, 12 k-points, spin-polarised): 10 to 57 s each on 4 vCPUs (Intel Xeon).", "PBEsol+U search for the lowest filling of the orbitals (8 atoms, 12 k-points, spin-polarised, light settings): 77 s on 4 vCPUs (Intel Xeon).", "Together these used 6.7 vCPU-hours."]}}